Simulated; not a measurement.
{"formula": "C8H18Cl3FeN2O6", "space_group": "C2", "property": "magnetic ordering temperature, exchange couplings and magnons", "method": {"name": "r²SCAN+U+rVV10 (U = 2.5 eV on Fe) fit to collinear orders' energies, with a classical Monte Carlo", "program": "The DFT code and UppASD 6.0.2", "known_error": "On oxides and fluorides with a U it was mostly too low, and came within a quarter of the measured ordering temperature for 7 of 9 in our first test but only 1 of 11 in a second, where it gave 0.1 to 2 times the measured one, and it was far too high for a ferromagnetic iodide."}, "notes": ["These values belong to the calculated collinear order, which may well not be the real one, and another order would have others.", "The couplings are from the energies of collinear orders, with the relaxed crystal held. 10 runs were made, in cells of up to 76 atoms. The k-meshes have 16 to 18 points.", "The model leaves out anisotropy, which can hold a collinear order against a small gain.", "The Curie–Weiss temperature is much rougher than an ordering temperature, and can have the wrong sign where couplings compete.", "A coupling's neighbours are the number of such pairs that an atom of its first site has, on average.", "With the same couplings, quantum spins S would have mean-field and Curie–Weiss temperatures (S + 1)/S times as large as these classical ones.", "With a U the couplings and magnons may still be too strong. Classical spins order too low, which can hide that in the temperature.", "The remaining notes are on the crystal's structure and ground state.", "In our tests on oxides, the gap in r²SCAN with a U missed measured ones by 0.5 eV on average, and was about as often too wide as too narrow.", "r²SCAN+U+rVV10 can choose the wrong magnetic order, or give one to a crystal that really has none."], "caution": "Some of these results are doubtful; see the notes after them.", "structure": {"cell": {"a": 9.712, "b": 9.424, "c": 8.297, "beta": 108.91}, "sites": [["N", "4c", 0.1266, -0.0004, 0.6012], ["H", "4c", 0.0219, -0.0111, 0.7868], ["H", "4c", 0.0752, 0.1617, 0.7445], ["H", "4c", 0.0789, 0.5454, 0.7281], ["H", "4c", 0.1076, 0.7859, 0.6617], ["H", "4c", 0.1442, 0.816, 0.4671], ["H", "4c", 0.137, 0.1965, 0.4885], ["H", "4c", 0.2106, 0.0502, 0.4051], ["H", "4c", 0.2113, 0.6391, 0.8537], ["H", "4c", 0.2312, 0.9959, 0.6892], ["Fe", "2a", 0, 0.6261, 0], ["C", "4c", 0.0269, 0.0623, 0.6874], ["C", "4c", 0.0725, 0.3325, 0.0758], ["C", "4c", 0.0816, 0.8507, 0.5477], ["C", "4c", 0.1218, 0.086, 0.4482], ["O", "4c", 0.1116, 0.6044, 0.8329], ["O", "4c", 0.1183, 0.4563, 0.1322], ["O", "4c", 0.1313, 0.2192, 0.1314], ["Cl", "2b", 0, 0.4479, 0.5], ["Cl", "4c", 0.1705, 0.7857, 0.1583]], "relaxed_in": "r²SCAN+U+rVV10 (U = 2.5 eV on Fe)", "starting_structure": "a measured one from the Crystallography Open Database"}, "values": {"curie_temperature_K": null, "mean_field_temperature_K": null, "curie_weiss_temperature_K": -2.2, "model_keeps_the_order": false, "magnon_bandwidth_meV": null, "mean_spins_with_what_they_induce_μB": {"Fe": 5.0}, "chief_couplings": [{"pair": "Fe–Fe", "distance_Å": 6.77, "neighbours": 4, "J_meV": -0.11}, {"pair": "Fe–Fe", "distance_Å": 8.3, "neighbours": 2, "J_meV": -0.01}, {"pair": "Fe–Fe", "distance_Å": 9.41, "neighbours": 4, "J_meV": -0.03}]}, "ground_state": {"method": "r²SCAN+U+rVV10", "program": "dft", "energy_above_hull_meV_per_atom": 156, "magnetic_order": "ferromagnetic", "kind_of_order_is_decided_in_this_method": false}, "notes_on_the_results": {"notes": ["They are fitted to E = −Σ J e·e over pairs of unit vectors, so a positive J favours parallel spins. There are 3 couplings, out to 9.4 Å, which take in those of longer bonds. The fit misses the energies by 0.01 meV per spin, where those energies span 0.56 meV per spin. One of the orders lies 0.54 meV per spin below the calculated order.", "All of one atom's couplings add up to: Fe −0.58 meV.", "Cooled in UppASD, the model ends in another collinear order, 0.55 meV per spin below this order. In that state the Fe–Fe pairs at 6.77 Å that are parallel in this order have a mean cosine of −1.00, and the Fe–Fe pairs at 9.41 Å that are parallel in this order have a mean cosine of −1.00.", "In a classical Monte Carlo (UppASD) the cooled state orders at 1.4 K, against 2.0 K in mean field. Since that state isn't the collinear order that was calculated, neither of its temperatures is given as a value.", "The remaining notes are on the crystal's structure and ground state.", "Its volume ends 5% smaller than in the measured structure from which it began. The calculation leaves out thermal and zero-point expansion.", "The magnetic order is undecided, since the lowest states are too close to rank with confidence."]}, "run_times": {"this_property": ["r²SCAN+U+rVV10 single point, 10 runs (76 atoms, spin-polarised): from 16 s (16 k-points) to 29 s (18 k-points) on 16 vCPUs (AMD EPYC), summing to 4.0 min.", "UppASD, classical Heisenberg Monte Carlo temperature scan with the model's ground state (1 spin and 5 couplings per cell, supercells of some thousands of spins): 26 s on 16 vCPUs (AMD EPYC).", "Together these used 71 vCPU-minutes."]}}